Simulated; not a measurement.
{"formula": "Sc6SnTe5", "space_group": "C2/m", "property": "band gap", "method": {"name": "HSE06, without phonons or spin–orbit coupling", "program": "dft", "known_error": "In our tests HSE06 closed several narrow gaps, of up to 0.3 eV, and an optical one of 0.75 eV. A zero can also be false where the real crystal has a lower symmetry."}, "notes": ["The calculation keeps the crystal's symmetry, so it could miss a gap that needs orbitals or charges to order, or atoms to pair."], "structure": {"cell": {"a": 7.178, "b": 12.454, "c": 7.187, "beta": 109.41}, "sites": [["Sc", "4i", 0.2394, 0, 0.755], ["Sc", "8j", 0.2411, 0.1614, 0.2419], ["Sn", "2a", 0, 0, 0], ["Te", "2d", 0, 0.5, 0.5], ["Te", "4g", 0, 0.3344, 0], ["Te", "4h", 0, 0.1705, 0.5]], "relaxed_in": "r²SCAN+rVV10", "starting_structure": "a calculated one from the Alexandria database"}, "values": {"band_gap_eV": 0.0, "band_gap_with_spin_orbit_eV": null}, "ground_state": {"method": "r²SCAN+rVV10", "program": "dft", "energy_above_hull_meV_per_atom": 52, "band_gap_eV": 0.0, "band_gap_with_spin_orbit_eV": 0.0, "magnetic_order": "none"}, "notes_on_the_results": {"notes": ["HSE06 with spin–orbit coupling wasn't run, since so plain a metal would have no gap with it either."]}, "run_times": {"this_property": ["HSE06 single point with band energies (12 atoms, 4×4×4 k-mesh, bands at 8 k-points): 93 s on 16 vCPUs (Intel Xeon)."]}}